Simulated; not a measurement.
{"material": "amorphous W₇₀Si₂₀P₁₀", "family": "amorphous metals", "design": {"base": "W", "second": "P", "second_percent": 10, "third": "Si", "third_percent": 20, "fourth": null, "fourth_percent": 0}, "nominal_atomic_percent": {"P": 10.0, "Si": 20.0, "W": 70.0}, "method": "One cell of this glass, which learned potentials quenched from the melt and DFT then relaxed. One cell's values scatter about the glass's. So fast a quench leaves more disorder than a real glass has, and the composition may really crystallise or unmix. VASP then calculated the cells in r²SCAN at one k-point, without spin. A cell counts as relaxed if no force is over 0.15 eV/Å. For the moduli, our DFT code relaxed the atoms of this cell further, to a tolerance of 0.01 eV/Å, in r²SCAN at one k-point, at VASP's volume and with spin treated as in VASP. No atom moved by more than 0.05 Å. Our DFT code then relaxed the atoms again under each of six strains, at ±1%. A cell gives no moduli if an atom then moves by over 0.15 Å. One k-point is coarse for a metal, so a finer mesh could move the moduli either way. The moduli are Voigt's averages, an upper bound. Neighbours are counted within the mean of their solid-angle shells (but within 0.4 Å of the sum of their covalent radii for a pair of B or P with B, Si, P or Ge), and their means are over the atoms. The mean bond length averages each kind of bond's median. The formation energy is from the elements' crystals and molecules, whose runs had their own cutoff and k-meshes, with no correction.", "check_against_measurements": {"summary": "Against measurements on amorphous metals, this method's mean error, and its root-mean-square error in a change, were: density 3% high and 9% (31 cases); Young's modulus 9% low and 17% (58 cases, and 2 with no value). Over amorphous materials of all sorts, they were 1% high and 2% for 50 bond lengths, and 1% high and 13% for 53 coordination numbers. No formation energy or thermal conductivity was compared. Magnetisations were compared almost only for alloys rich in Fe, Co and Ni. The spins start parallel, so a dilute alloy can keep a moment here and really be no ferromagnet, as Co₄₅Y₅₅ did, with 0.12 T. Moduli for which DFT relaxed the atoms under strain, as here, weren't compared with measurements. In those that were, a learned potential proposed how the atoms shift, which relaxes them less fully, and so gives stiffer values. So this record's method is probably further below measured moduli, on average, than that comparison shows.", "properties": {"density": {"bar": "missed, with an error in a change of 9%, against a bar of 5.5% and 80% for predicting no change", "least_change_taken_as_resolved": "10%"}, "Young's modulus": {"bar": "unchecked", "least_change_taken_as_resolved": "22%"}}}, "atoms_in_the_cell": {"P": 10, "Si": 20, "W": 70}, "density_g_per_cm3": 15.008, "youngs_modulus_gpa": 198.112, "mean_coordination": 11.88, "mean_bond_length_angstrom": 2.794, "formation_energy_ev_per_atom": 0.126, "bulk_modulus_gpa": 252.359, "shear_modulus_gpa": 72.348, "failures": [], "structure_from_the_learned_potential": {"cubic_cell_side_angstrom": 11.487, "positions_angstrom": {"P": [[2.789, 9.277, 6.448], [0.657, 11.246, 3.315], [9.725, 7.97, 7.236], [7.918, 8.554, 2.551], [5.286, 4.813, 3.3], [5.39, 8.743, 11.422], [3.962, 0.997, 0.029], [6.168, 7.675, 8.268], [10.78, 1.955, 11.248], [6.603, 7.779, 5.223]], "Si": [[1.678, 6.874, 4.48], [8.621, 5.602, 9.064], [1.877, 4.125, 1.883], [10.655, 10.146, 11.278], [4.676, 5.646, 10.74], [0.373, 3.004, 5.559], [9.228, 4.728, 2.566], [0.715, 0.819, 7.391], [1.331, 3.556, 10.579], [3.52, 0.221, 4.673], [8.967, 10.041, 9.24], [3.693, 4.348, 6.594], [1.211, 11.254, 10.691], [1.557, 7.042, 8.519], [3.67, 0.356, 7.912], [8.555, 4.388, 5.185], [5.18, 9.428, 2.84], [10.148, 4.709, 7.282], [8.309, 11.428, 6.291], [10.91, 7.118, 11.436]], "W": [[9.079, 8.624, 4.796], [2.354, 1.604, 9.43], [6.609, 9.762, 9.74], [2.683, 9.254, 3.731], [4.041, 3.311, 10.85], [6.192, 7.281, 1.588], [4.544, 7.084, 3.934], [4.134, 2.796, 2.171], [10.722, 0.469, 9.327], [1.207, 10.874, 5.549], [9.818, 2.031, 6.868], [11.152, 4.491, 0.796], [9.691, 10.127, 2.15], [6.794, 10.474, 1.197], [3.829, 5.618, 1.638], [5.632, 0.304, 6.382], [1.149, 5.299, 6.551], [10.997, 8.558, 9.225], [1.528, 8.445, 10.82], [8.226, 0.898, 2.599], [8.743, 2.897, 0.892], [4.631, 9.617, 7.952], [5.912, 4.92, 5.621], [7.118, 3.314, 3.204], [0.562, 8.204, 6.394], [2.889, 4.654, 4.219], [7.721, 3.723, 7.531], [6.321, 4.6, 1.003], [9.997, 2.68, 3.849], [1.829, 1.969, 3.624], [1.768, 1.748, 0.888], [3.56, 11.308, 2.037], [5.252, 2.634, 7.738], [10.795, 1.126, 1.937], [3.599, 10.274, 10.526], [8.486, 0.37, 11.12], [2.815, 4.726, 8.844], [6.894, 3.647, 10.093], [8.602, 8.602, 0.01], [0.017, 8.837, 3.765], [3.897, 7.633, 9.474], [0.482, 3.136, 8.165], [9.536, 3.201, 9.627], [2.107, 5.909, 11.224], [7.371, 9.357, 7.055], [1.114, 7.117, 1.959], [1.237, 10.108, 1.377], [10.418, 10.388, 7.077], [8.808, 5.601, 0.052], [3.446, 8.292, 1.247], [5.679, 0.665, 3.358], [7.816, 0.974, 8.489], [1.673, 10.104, 8.437], [2.641, 2.067, 6.322], [5.462, 5.362, 8.276], [0.195, 4.784, 3.665], [9.952, 7.084, 2.316], [10.356, 6.368, 5.214], [7.432, 2.052, 5.443], [6.79, 6.851, 10.445], [4.732, 2.667, 4.822], [11.3, 5.365, 9.549], [7.938, 6.462, 6.727], [3.464, 6.894, 6.566], [4.955, 9.464, 5.305], [5.546, 0.8, 9.699], [7.559, 6.251, 3.691], [7.367, 10.423, 4.205], [6.21, 1.782, 0.785], [10.048, 0.034, 4.581]]}}, "structure_relaxed_by_dft": {"cubic_cell_side_angstrom": 11.498, "positions_angstrom": {"P": [[2.709, 9.218, 6.422], [0.671, 11.286, 3.313], [9.65, 8.01, 7.213], [8.017, 8.525, 2.521], [5.322, 4.805, 3.314], [5.381, 8.77, 11.365], [3.929, 1.039, 0.088], [6.201, 7.724, 8.312], [10.756, 2.014, 11.292], [6.679, 7.934, 5.181]], "Si": [[1.623, 6.88, 4.512], [8.691, 5.692, 9.022], [1.958, 4.157, 1.85], [10.734, 10.166, 11.243], [4.753, 5.601, 10.716], [0.435, 2.943, 5.532], [9.218, 4.761, 2.538], [0.676, 0.797, 7.383], [1.304, 3.558, 10.536], [3.497, 0.166, 4.654], [9.053, 10.014, 9.277], [3.626, 4.286, 6.601], [1.258, 11.288, 10.652], [1.563, 7.062, 8.473], [3.811, 0.274, 8.05], [8.527, 4.35, 5.278], [5.177, 9.424, 2.823], [10.15, 4.745, 7.281], [8.319, 11.476, 6.256], [11.034, 7.041, 0.098]], "W": [[9.12, 8.644, 4.847], [2.41, 1.646, 9.392], [6.7, 9.917, 9.816], [2.7, 9.288, 3.691], [3.947, 3.336, 10.997], [6.22, 7.314, 1.532], [4.551, 7.108, 3.872], [4.19, 2.771, 2.174], [10.745, 0.566, 9.337], [1.138, 10.82, 5.566], [9.78, 2.114, 6.848], [11.218, 4.518, 0.81], [9.759, 10.185, 2.143], [6.881, 10.37, 1.242], [3.904, 5.645, 1.641], [5.549, 0.297, 6.284], [1.129, 5.246, 6.494], [10.833, 8.212, 9.334], [1.466, 8.449, 10.779], [8.244, 0.918, 2.623], [8.743, 2.952, 0.868], [4.562, 9.474, 7.908], [5.927, 4.847, 5.667], [7.156, 3.306, 3.25], [0.455, 8.126, 6.444], [2.941, 4.696, 4.209], [7.736, 3.73, 7.628], [6.392, 4.612, 1.022], [9.939, 2.707, 3.957], [1.9, 1.972, 3.575], [1.653, 1.803, 0.839], [3.542, 11.308, 2.057], [5.168, 2.629, 7.828], [10.797, 1.192, 1.978], [3.645, 10.357, 10.466], [8.561, 0.365, 11.131], [2.811, 4.823, 8.848], [6.84, 3.797, 10.098], [8.738, 8.607, 11.49], [0.039, 8.864, 3.766], [3.815, 7.604, 9.53], [0.508, 3.141, 8.09], [9.557, 3.251, 9.641], [2.148, 5.895, 11.236], [7.289, 9.457, 7.114], [1.21, 7.164, 1.988], [1.237, 10.144, 1.345], [10.409, 10.417, 7.189], [8.874, 5.667, 11.459], [3.447, 8.283, 1.222], [5.683, 0.659, 3.309], [7.829, 0.866, 8.511], [1.582, 9.998, 8.451], [2.692, 1.862, 6.347], [5.43, 5.414, 8.22], [0.249, 4.718, 3.639], [9.955, 7.1, 2.366], [10.328, 6.284, 5.129], [7.275, 2.1, 5.542], [6.794, 6.893, 10.447], [4.683, 2.663, 4.838], [11.348, 5.437, 9.494], [7.883, 6.468, 6.745], [3.411, 6.868, 6.497], [4.894, 9.442, 5.286], [5.59, 0.924, 9.855], [7.539, 6.249, 3.757], [7.351, 10.42, 4.238], [6.308, 1.814, 0.782], [10.074, 0.026, 4.554]]}}, "run_times": ["tight r²SCAN relaxation in our DFT code, 6 runs (100 atoms): 18 to 58 s each on 16 vCPUs (AMD EPYC).", "r²SCAN relaxations in our DFT code at a strain of each sign, 16 runs (100 atoms): 37 to 223 s each on 16 vCPUs (AMD EPYC)."]}